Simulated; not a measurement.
{"formula": "WAl4", "space_group": "Cm", "property": "surface energy and work function", "of": {"face": "(0 2 1)", "terminations": ["Al, with Al at 0.18 Å and WAl2 at 0.44 Å beneath it as cut", "Al, with Al at 0.27 Å and Al at 0.37 Å beneath it as cut"]}, "method": {"name": "r²SCAN on a slab", "program": "dft", "known_error": "In our r²SCAN tests, work functions were 0.2 eV too low on average and up to 0.7 (37 faces of 16 crystals), and five elements' mean surface energies within 21% of measurement; compounds' are untested."}, "notes": ["The surface stress is rough: in our test on one face of a metal, it went from 0.8 to 1.9 N/m with the mesh and the thickness.", "The cut breaks 33.6 Al–Al (2.64 to 3.31 Å), 13.1 W–Al (2.54 to 2.82 Å) and 1.9 W–W (3.32 Å) bonds per nm², for the two new faces together.", "The slab's two sides differ, so its energy and stress are their means, and any pair of numbers is in the order of the terminations.", "The slab is bare and stoichiometric. A learned potential (PET-OMat) chose its cut and starting positions, from which r²SCAN relaxed it, with its middle held. A reconstruction may have been missed, and no other thickness was tried.", "The values leave out spin–orbit coupling."], "values": {"mean_surface_energy_J_per_m2": 1.55, "work_function_eV": [4.36, 4.32], "mean_tensile_surface_stress_averaged_over_directions_N_per_m": 1.7, "outer_atoms_move_out_from_slab_middle_A": [{"Al": -0.05}, {"Al": -0.06}]}, "structure": {"cell": {"a": 5.242, "b": 17.69, "c": 5.201, "beta": 99.76}, "sites": [["W", "2a", 0, 0, 0], ["W", "4b", 0.1609, 0.3634, 0.6635], ["Al", "2a", 0.4861, 0, 0.8404], ["Al", "2a", 0.8431, 0, 0.4791], ["Al", "4b", 0.1749, 0.1181, 0.7761], ["Al", "4b", 0.2984, 0.234, 0.4131], ["Al", "4b", 0.3167, 0.3753, 0.1874], ["Al", "4b", 0.336, 0.0769, 0.3028], ["Al", "4b", 0.4674, 0.2497, 0.9214]], "relaxed_in": "r²SCAN", "starting_structure": "a calculated one from the Materials Project", "slab": {"atoms": 45, "thickness_A": 13.3, "surface_cell": {"a": 5.24, "b": 10.37, "gamma": 99.7}}}, "ground_state": {"method": "r²SCAN", "program": "dft", "energy_above_hull_meV_per_atom": 34, "magnetic_order": "none"}, "run_times": {"this_property": ["The learned potential PET-OMat, first guess at the structure, which DFT may not use (15 atoms): 11 s on 4 vCPUs (AMD EPYC).", "The learned potential PET-OMat, screening and relaxations of candidate slabs, 3 runs (at most 112 atoms): from 78 s (1 face) to 5.9 min (15 faces) on 16 vCPUs (AMD EPYC), summing to 10 min.", "r²SCAN relaxation in a fixed cell, 4 runs (cell with vacuum): from 2.1 min (30 atoms, 49 k-points, 6 steps) to 12 min (45 atoms, 28 k-points, 6 steps) on 16 vCPUs, summing to 27 min.", "r²SCAN single point, 7 runs: from 37 s (15 atoms, 968 k-points) to 2.2 min (45 atoms, 66 k-points, cell with vacuum) on 16 vCPUs, summing to 7.8 min.", "Together these used 12 vCPU-hours.", "These runs were for 4 cuts of its faces together."]}}